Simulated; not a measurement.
{"formula": "Sr3YCr2O8", "space_group": "P1", "property": "phonon spectrum", "method": {"name": "harmonic phonons by finite displacements in r²SCAN+U", "program": "The DFT code for the forces and phonopy 4.13 for the interpolation, with our own scripts for the force constants and sums", "known_error": "In our tests of r²SCAN on magnetic insulators, mostly with a U, the highest optical frequency at Γ, without any longitudinal shift, was typically 1% from the measured one and at worst 35% (17 crystals), and the entropy, which lacks the spins' part, up to 22% too low (4)."}, "notes": ["The force constants are from frozen waves at 8 distinct wavevectors, on a superlattice that is at least 10 Å across.", "The LO–TO splitting is from Born charges and ε∞ found by perturbation theory with PBEsol+U, on the crystal as relaxed in PBEsol+U, with a U of 2.8 eV on Cr, so the longitudinal modes and the highest frequency are less sure than the rest.", "The optical frequencies at Γ are without the shift of the longitudinal modes.", "The sums over the modes are given whether or not the crystal survives to each temperature, and leave out anharmonicity, thermal expansion and the spins' part.", "An instability between the calculated wavevectors could be missed, as could a weak one to a uniform strain.", "The Debye temperature is that of a Debye spectrum with the same mean frequency, and can lie far from the usual one, which rests on the sound waves.", "The dispersion's lines are in the reciprocal axes of the conventional cell, and run from Γ up to the wave that doubles the primitive cell. A point with * is interpolated, which is least sure for the lowest branches, and can make a real mode imaginary. At ζ = 0 the longitudinal modes have their shift for that direction.", "Wavevectors q are in the reciprocal axes of the conventional cell.", "The remaining notes are on the crystal's structure and ground state.", "In our tests on oxides, the gap in r²SCAN with a U missed measured ones by 0.5 eV on average, and was about as often too wide as too narrow.", "r²SCAN+U can choose the wrong magnetic order, or give one to a crystal that really has none.", "With a U, an order of the d orbitals can distort a crystal far more than it really does."], "caution": "Some of these results are doubtful; see the notes after them.", "values": {"has_imaginary_modes": false, "highest_frequency_cm-1": 762, "optical_frequencies_at_gamma_cm-1": [110, 126, 130, 133, 141, 143, 153, 158, 173, 176, 181, 195, 212, 231, 235, 255, 271, 276, 280, 288, 292, 317, 339, 347, 362, 375, 398, 423, 440, 450, 453, 467, 505, 522, 573, 595, 606, 630, 734], "highest_longitudinal_frequency_at_gamma_cm-1": 744, "frequencies_at_zone_boundary_cm-1": {"q = (0, 1/2, 1/2)": [74, 103, 110, 114, 120, 127, 139, 144, 149, 161, 174, 178, 184, 202, 209, 219, 225, 246, 261, 270, 274, 286, 300, 309, 335, 350, 360, 367, 391, 400, 412, 434, 447, 467, 490, 505, 528, 565, 617, 632, 711, 747], "q = (0, 1/2, 0)": [75, 107, 108, 110, 121, 130, 139, 146, 151, 160, 175, 185, 191, 196, 206, 219, 231, 243, 260, 263, 269, 288, 298, 304, 338, 354, 364, 366, 381, 402, 413, 428, 446, 460, 494, 512, 523, 564, 617, 632, 710, 746], "q = (0, 0, 1/2)": [79, 81, 101, 110, 122, 131, 133, 148, 152, 157, 164, 169, 175, 180, 185, 190, 215, 232, 254, 256, 274, 284, 290, 300, 314, 348, 362, 375, 398, 407, 424, 444, 453, 470, 487, 499, 593, 600, 611, 625, 632, 735], "q = (1/2, 0, 1/2)": [80, 98, 120, 123, 126, 130, 135, 144, 154, 166, 170, 178, 184, 187, 210, 212, 225, 239, 252, 273, 276, 279, 295, 296, 350, 353, 357, 388, 392, 397, 409, 430, 453, 467, 494, 507, 547, 557, 616, 636, 708, 746], "q = (1/2, 0, 0)": [88, 98, 100, 105, 115, 122, 134, 136, 143, 147, 177, 191, 196, 206, 213, 218, 228, 249, 261, 273, 280, 290, 301, 310, 332, 348, 358, 377, 389, 396, 401, 412, 443, 463, 485, 516, 543, 553, 616, 636, 708, 747], "q = (1/2, 1/2, 0)": [95, 103, 108, 114, 115, 121, 133, 139, 153, 156, 173, 177, 192, 201, 212, 231, 244, 252, 288, 289, 295, 295, 311, 319, 331, 345, 352, 356, 366, 395, 408, 431, 455, 469, 518, 520, 548, 552, 577, 607, 680, 747], "q = (1/2, 1/2, 1/2)": [96, 102, 107, 112, 116, 121, 131, 141, 154, 160, 173, 176, 194, 197, 212, 233, 246, 248, 282, 289, 294, 305, 309, 322, 328, 342, 352, 354, 376, 402, 404, 440, 458, 474, 505, 527, 542, 551, 578, 606, 681, 746]}, "dispersion_cm-1": {"(ζ, 0, 0)": {"ζ = 0": [0, 0, 0, 111, 126, 131, 133, 141, 143, 153, 158, 174, 177, 184, 212, 218, 234, 238, 255, 275, 279, 284, 289, 293, 319, 339, 348, 371, 390, 416, 430, 445, 452, 467, 477, 507, 522, 574, 599, 630, 682, 742], "ζ = 1/4*": [58, 61, 88, 115, 119, 129, 132, 140, 144, 150, 161, 185, 186, 192, 210, 215, 231, 247, 259, 267, 282, 286, 296, 303, 325, 335, 362, 373, 391, 404, 418, 431, 448, 459, 481, 512, 532, 564, 606, 634, 695, 745], "ζ = 1/2": [88, 98, 100, 105, 115, 122, 134, 136, 143, 147, 177, 191, 196, 206, 213, 218, 228, 249, 261, 273, 280, 290, 301, 310, 332, 348, 358, 377, 389, 396, 401, 412, 443, 463, 485, 516, 543, 553, 616, 636, 708, 747]}, "(0, ζ, 0)": {"ζ = 0": [0, 0, 0, 110, 126, 130, 133, 141, 143, 153, 159, 173, 181, 194, 210, 213, 234, 235, 256, 271, 280, 282, 289, 294, 317, 342, 347, 365, 398, 420, 425, 441, 451, 464, 468, 508, 529, 574, 601, 630, 679, 742], "ζ = 1/4*": [59, 66, 97, 115, 125, 128, 131, 142, 148, 158, 168, 172, 188, 192, 203, 213, 224, 247, 259, 268, 280, 284, 293, 306, 310, 348, 359, 369, 400, 405, 425, 433, 444, 461, 482, 511, 526, 569, 608, 632, 694, 745], "ζ = 1/2": [75, 107, 108, 110, 121, 130, 139, 146, 151, 160, 175, 185, 191, 196, 206, 219, 231, 243, 260, 263, 269, 288, 298, 304, 338, 354, 364, 366, 381, 402, 413, 428, 446, 460, 494, 512, 523, 564, 617, 632, 710, 746]}, "(0, 0, ζ)": {"ζ = 0": [0, 0, 0, 110, 126, 130, 133, 141, 143, 153, 159, 173, 176, 181, 195, 213, 235, 240, 255, 272, 280, 283, 289, 292, 318, 346, 362, 375, 397, 411, 425, 445, 451, 467, 487, 508, 573, 595, 605, 629, 639, 734], "ζ = 1/4*": [49, 51, 93, 108, 122, 131, 132, 136, 142, 152, 162, 174, 179, 186, 190, 202, 220, 231, 256, 269, 280, 284, 288, 297, 313, 347, 362, 375, 398, 407, 424, 446, 451, 474, 486, 502, 585, 596, 606, 628, 636, 735], "ζ = 1/2": [79, 81, 101, 110, 122, 131, 133, 148, 152, 157, 164, 169, 175, 180, 185, 190, 215, 232, 254, 256, 274, 284, 290, 300, 314, 348, 362, 375, 398, 407, 424, 444, 453, 470, 487, 499, 593, 600, 611, 625, 632, 735]}}, "density_of_states": {"bin_width_cm-1": 40, "percent_of_modes": [0, 2, 9, 12, 10, 8, 7, 10, 5, 8, 6, 5, 4, 3, 3, 4, 0, 2, 2, 0]}, "mean_frequency_cm-1": 316, "mean_frequency_by_element_cm-1": {"Sr": 151, "Y": 166, "Cr": 329, "O": 394}, "debye_temperature_of_the_mean_frequency_K": 607, "widest_gap_cm-1": 0, "zero_point_energy_meV_per_atom": 58.8, "vibrational_free_energy_meV_per_atom": {"50 K": 59, "100 K": 57, "200 K": 47, "298 K": 29, "600 K": -63, "1000 K": -243}, "vibrational_entropy_J_per_K_mol_atoms": {"50 K": 1.1, "100 K": 5.1, "200 K": 13.9, "298 K": 21.2, "600 K": 36.7, "1000 K": 48.9}, "isochoric_heat_capacity_J_per_K_mol_atoms": {"50 K": 3.0, "100 K": 8.9, "200 K": 16.5, "298 K": 20.1, "600 K": 23.5, "1000 K": 24.4}, "isochoric_specific_heat_at_298_K_J_per_g_K": 0.482, "mean_on_site_force_constant_N_per_m": {"Sr": 136, "Y": 178, "Cr": 387, "O": 172}, "rms_displacement_along_one_axis_at_298_K_Å": {"Sr": 0.073, "Y": 0.072, "Cr": 0.058, "O": 0.084}, "rms_displacement_along_one_axis_at_0_K_Å": {"Sr": 0.038, "Y": 0.037, "Cr": 0.035, "O": 0.058}, "rms_displacement_by_axis_at_298_K_Å": {"Sr": {"a": 0.077, "b": 0.078, "c": 0.065}, "Y": {"a": 0.074, "b": 0.077, "c": 0.065}, "Cr": {"a": 0.053, "b": 0.053, "c": 0.065}, "O": {"a": 0.084, "b": 0.086, "c": 0.081}}}, "structure": {"cell": {"a": 5.42, "b": 5.421, "c": 6.686, "alpha": 66.14, "beta": 89.57, "gamma": 88.84}, "sites": [["Sr", "1a", 0, 0, 0], ["Sr", "1a", 0.0037, 0.7144, 0.5752], ["Sr", "1a", 0.5031, 0.5035, 0.9953], ["Y", "1a", 0.476, 0.1929, 0.5604], ["Cr", "1a", 0.5024, 0.858, 0.285], ["Cr", "1a", 0.9996, 0.3604, 0.2843], ["O", "1a", 0.0506, 0.1868, 0.6073], ["O", "1a", 0.2512, 0.1206, 0.2735], ["O", "1a", 0.2572, 0.5997, 0.2906], ["O", "1a", 0.4859, 0.7374, 0.6054], ["O", "1a", 0.5169, 0.0322, 0.93], ["O", "1a", 0.7458, 0.5758, 0.3173], ["O", "1a", 0.7468, 0.1077, 0.3], ["O", "1a", 0.9875, 0.5191, 0.976]], "relaxed_in": "r²SCAN+U (U = 1 eV on Cr)", "starting_structure": "a guess, made by putting other elements into a known structure and scaling its cell"}, "ground_state": {"method": "r²SCAN+U", "program": "dft", "energy_above_hull_meV_per_atom": 15, "magnetic_order": "antiferromagnetic", "kind_of_order_is_decided_in_this_method": false}, "notes_on_the_results": {"notes": ["The zone's boundary is listed only where a wave doubles the cell. The softest mode there has 33% of its kinetic energy on Y, 31% on Sr, 25% on O and 12% on Cr. O moves furthest.", "The spectrum has no gap wider than 6 cm⁻¹.", "The forces are those of its calculated antiferromagnetic order at 0 K.", "Its d or f orbitals are ordered, and how its modes split depends on which of their states the search found.", "The remaining notes are on the crystal's structure and ground state.", "The crystal's relaxation began in space group Amm2 with 14 atoms in the primitive cell, and didn't keep that symmetry.", "The magnetic order is undecided, since the lowest states are too close to rank with confidence.", "The gap depends on the order: in r²SCAN+U and on the same k-points, another state, with a net moment of 1.0 μB per formula unit, has a gap that is 0.07 eV wider."]}, "run_times": {"this_property": ["r²SCAN+U single point, 379 runs (spin-polarised): from 1.9 min (28 atoms, 192 k-points) to 9.6 min (56 atoms, 96 k-points) on 16 vCPUs (AMD EPYC), summing to 30 h.", "PBEsol+U single point, 9 runs (28 atoms, spin-polarised): from 21 s (36 k-points) to 90 s (144 k-points) on 16 vCPUs (AMD EPYC), summing to 6.2 min.", "PBEsol+U search for the lowest filling of the orbitals (28 atoms, 12 k-points, spin-polarised, light settings): 5.6 min on 4 vCPUs (AMD EPYC).", "PBEsol+U relaxation (28 atoms, 60 k-points, spin-polarised, 7 steps): 81 s on 16 vCPUs (AMD EPYC).", "PBEsol+U single point with band energies, 3 runs (28 atoms, 120 k-points, spin-polarised): from 60 s (bands at 15 k-points) to 2.6 min (bands at 240 k-points) on 16 vCPUs (AMD EPYC), summing to 5.3 min.", "PBEsol+U DFPT permittivity and Born charges with their ground state (28 atoms, 120 k-points, further k-points of its own for the field's response, spin-polarised): 18 min on 16 vCPUs (AMD EPYC).", "phonopy, phonon spectrum and thermal properties from given force constants (14 atoms): 7 s on 4 vCPUs (AMD EPYC).", "phonopy, phonon density of states from given force constants (14 atoms): 4 s on 4 vCPUs (AMD EPYC).", "phonopy, phonon dispersion from given force constants (14 atoms): 1 s on 4 vCPUs (AMD EPYC).", "Together these used 492 vCPU-hours."]}}